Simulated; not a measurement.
{"formula": "CdGeAsP", "space_group": "Cc", "property": "relaxed structure and formation energy", "method": {"name": "r²SCAN", "program": "dft", "known_error": "On compounds other than oxides and halides in our tests, it missed measured formation enthalpies by 0.06 eV per atom and volumes by 1.6% on average. Its competing phases and elements may have used any of our builds. Put on one zero, their energies agreed within 0.13 meV per atom in nine of ten, but about one magnetic run in fifty ended in another state."}, "notes": ["A learned potential took the relaxation's first steps, and DFT finished it. No distortion of lower symmetry was looked for, except any that an order of spins or orbitals brings, so the crystal may be unstable against one.", "The hull is built from a list of measured and predicted phases of these elements, in the same method. Most of those were relaxed by a learned potential and then loosely by DFT, which in a few left the potential's cell as it was.", "The formation energy is relative to hcp Cd, diamond Ge, black As (not its usual form) and black P (measured enthalpies usually start from red P or else from white P, which lies higher)."], "caution": "Some of these results are doubtful; see the notes after them.", "values": {"formation_energy_eV_per_atom": -0.158, "energy_above_hull_meV_per_atom": 3, "cohesive_energy_eV_per_atom": 2.96, "band_gap_eV": 0.65, "gap_is_direct": true, "least_direct_gap_eV": 0.65, "density_g_per_cm3": 5.07, "volume_Å3_per_atom": 23.8, "magnetic_order": "none", "dimensions_of_bonding": 3, "is_polar": true, "nearest_neighbours_Å": {"Ge–P": 2.34, "Ge–As": 2.43, "Cd–P": 2.56}, "neighbours": {"Cd": "2 P at 2.56 Å and 2 As at 2.65 Å [CdP₂As₂ tetrahedron, angles 102 to 116°]", "Ge": "2 P at 2.34 and 2.35 Å and 2 As at 2.43 and 2.44 Å [GeP₂As₂ tetrahedron]", "As": "2 Ge at 2.43 and 2.44 Å and 2 Cd at 2.65 Å", "P": "2 Ge at 2.34 and 2.35 Å and 2 Cd at 2.56 Å"}, "shortest_distances_of_other_pairs_Å": {"Cd–Ge": 3.94, "Cd–Cd": 3.97, "Ge–Ge": 3.98}, "lowest_mixture_of_other_formulas": [{"formula": "CdGeAs2", "space_group": "I-42d", "share_of_atoms": 0.5, "formation_energy_eV_per_atom": -0.151, "structure_is_from": "the Materials Project"}, {"formula": "CdGeP2", "space_group": "I-42d", "share_of_atoms": 0.5, "formation_energy_eV_per_atom": -0.171, "structure_is_from": "the Materials Project"}], "energy_above_that_mixture_meV_per_atom": 3}, "structure": {"cell": {"a": 8.302, "b": 8.304, "c": 6.871, "beta": 126.49}, "sites": [["Cd", "4a", 0, 0.1343, 0], ["Ge", "4a", 0.0128, 0.3795, 0.5005], ["As", "4a", 0.1481, 0.1378, 0.7493], ["P", "4a", 0.1182, 0.3931, 0.2513]], "relaxed_in": "r²SCAN", "before_relaxation": {"source": "a calculated one from the Open Quantum Materials Database", "space_group": "Cc", "cell": {"a": 8.379, "b": 8.379, "c": 6.956, "beta": 126.41}, "sites": [["Cd", "4a", 0, 0.1315, 0], ["Ge", "4a", 0.0134, 0.3819, 0.5], ["As", "4a", 0.1477, 0.1394, 0.7497], ["P", "4a", 0.1182, 0.3906, 0.2503]]}}, "notes_on_the_results": {"notes": ["With a gap as narrow as this crystal's, r²SCAN can put the wrong valley lowest, as it does in Ge.", "Through its 2 As and 2 P, Cd shares corners with 4 Cd (Cd–P/As–Cd 101 to 102°) and 8 Ge. Through its 2 As and 2 P, Ge shares corners with 8 Cd and 4 Ge (Ge–P/As–Ge 114 to 116°).", "Another structure of this formula, one from the Materials Project in space group I2_12_12_1, lies 3 meV per atom above the crystal, which counts as a tie, and has nearly the same volume.", "No moments survive from a start with parallel spins.", "The band gap is direct, at Γ.", "At its size, the gap in r²SCAN is typically 20 to 40% too narrow, by our tests, and can be under half the real one."]}, "run_times": {"relaxation_and_ground_state": ["The learned potential PET-MAD, first guess at the structure, which DFT may not use (8 atoms): 13 s on 4 vCPUs (AMD EPYC).", "r²SCAN single point, 3 runs (8 atoms): from 19 s (60 k-points, spin-polarised) to 24 s (256 k-points) on 4 vCPUs (AMD EPYC), summing to 65 s.", "r²SCAN relaxation (8 atoms, 5×5×5 k-mesh, 5 steps): 9 s on 16 vCPUs (AMD EPYC).", "r²SCAN single point with band energies (8 atoms, 128 k-points, bands at 172 k-points): 17 s on 16 vCPUs (AMD EPYC).", "r²SCAN single point with band energies (8 atoms, 128 k-points, bands at 5 k-points): 15 s on 4 vCPUs (AMD EPYC).", "Together these used 13 vCPU-minutes."]}}